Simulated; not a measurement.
{"formula": "BaSc2Te4", "space_group": "Pnma", "property": "relaxed structure and formation energy", "method": {"name": "r²SCAN+rVV10", "program": "dft", "known_error": "On compounds with a large volume per atom in our tests, it missed measured formation enthalpies by 0.06 eV per atom and volumes by 1.7% on average. Its competing phases and elements may have used any of our builds. Put on one zero, their energies agreed within 0.13 meV per atom in nine of ten, but about one magnetic run in fifty ended in another state."}, "notes": ["A learned potential took the relaxation's first steps, and DFT finished it. No distortion of lower symmetry was looked for, except any that an order of spins or orbitals brings, so the crystal may be unstable against one.", "The values with spin–orbit coupling rest on a further run, with no atom moved. All the others leave it out.", "The hull is built from a list of measured and predicted phases of these elements, in the same method. Most of those were relaxed by a learned potential and then loosely by DFT, which in a few left the potential's cell as it was.", "In our tests the cohesive energies of 22 transition metals missed by 0.4 eV per atom on average, and a compound carries its elements' errors in proportion.", "A label such as Sc1 counts that element's sites, in the structure's order.", "The formation energy is relative to bcc Ba, hcp Sc (ferromagnetic in r²SCAN+rVV10, unlike the real metal; the moments lower that metal by about 40 meV per Sc atom) and trigonal Te.", "Our list of phases has no other structure of this formula, so none was compared.", "Without spin–orbit coupling, a narrow gap in r²SCAN+rVV10 of a compound of Sb, Te, Hg or Tl can be too wide as well as too narrow.", "With spin–orbit coupling a gap in r²SCAN+rVV10 is usually too narrow, so it needn't be nearer the real one than the gap without."], "caution": "Some of these results are doubtful; see the notes after them.", "values": {"formation_energy_eV_per_atom": -1.666, "energy_above_hull_meV_per_atom": 0, "cohesive_energy_eV_per_atom": 4.62, "band_gap_eV": 0.66, "gap_is_direct": true, "least_direct_gap_eV": 0.66, "density_g_per_cm3": 5.49, "volume_Å3_per_atom": 31.85, "magnetic_order": "none", "formation_energy_with_spin_orbit_eV_per_atom": -1.657, "band_gap_with_spin_orbit_eV": 0.44, "least_direct_gap_with_spin_orbit_eV": 0.44, "dimensions_of_bonding": 3, "is_polar": false, "nearest_neighbours_Å": {"Sc–Te": 2.89, "Ba–Te": 3.48}, "neighbours": {"Ba": "8 Te at 3.48 to 3.61 Å", "Sc1 and Sc2": "6 Te at 2.89 to 3.01 Å [ScTe₆ octahedron, angles 85 to 96°]", "Te1, Te3 and Te4": "3 Sc at 2.89 to 2.95 Å and 2 Ba at 3.48 to 3.61 Å", "Te2": "3 Sc (2 at 2.97 and 1 at 3.01 Å) and 2 Ba at 3.54 Å"}, "lowest_mixture_of_other_formulas": [{"formula": "Sc2Te3", "space_group": "Fddd", "share_of_atoms": 0.714, "formation_energy_eV_per_atom": -1.442, "structure_is_from": "the Materials Project"}, {"formula": "BaTe", "space_group": "Fm-3m", "share_of_atoms": 0.286, "formation_energy_eV_per_atom": -2.114, "structure_is_from": "the Materials Project"}], "energy_above_that_mixture_meV_per_atom": -32}, "structure": {"cell": {"a": 13.349, "b": 4.284, "c": 15.595}, "sites": [["Ba", "4c", 0.2374, 0.25, 0.1718], ["Sc", "4c", 0.0561, 0.25, 0.3904], ["Sc", "4c", 0.0804, 0.25, 0.9035], ["Te", "4c", 0.0882, 0.25, 0.5738], ["Te", "4c", 0.297, 0.25, 0.8502], ["Te", "4c", 0.3781, 0.25, 0.5264], ["Te", "4c", 0.4716, 0.25, 0.2845]], "relaxed_in": "r²SCAN+rVV10", "before_relaxation": {"source": "a calculated one from the Materials Project", "space_group": "Pnma", "cell": {"a": 13.461, "b": 4.323, "c": 15.708}, "sites": [["Ba", "4c", 0.2379, 0.25, 0.1718], ["Sc", "4c", 0.0564, 0.25, 0.3902], ["Sc", "4c", 0.0801, 0.25, 0.9036], ["Te", "4c", 0.0868, 0.25, 0.5734], ["Te", "4c", 0.2972, 0.25, 0.8505], ["Te", "4c", 0.3788, 0.25, 0.5261], ["Te", "4c", 0.4719, 0.25, 0.285]]}}, "notes_on_the_results": {"notes": ["With a gap as narrow as this crystal's, r²SCAN+rVV10 can put the wrong valley lowest, as it does in Ge.", "Through its 8 Te, Ba shares faces with 2 Ba and 2 Sc, edges with 5 Sc, and corners with 2 Ba and 8 Sc. Through its 6 Te, Sc1 shares faces with 2 Ba, edges with 4 Sc, and corners with 6 Ba and 4 Sc (Sc–Te–Sc 125 to 133°). Through its 6 Te, Sc2 shares edges with 5 Ba and 4 Sc, and corners with 2 Ba and 4 Sc (Sc–Te–Sc 125 to 133°).", "The relaxed crystal is itself among the listed phases, one from the Materials Project, and the Materials Project or the COD lists a sample in its space group.", "No moments survive from a start with parallel spins.", "The band gap is direct, at Γ.", "Its band edges weren't searched for again with spin–orbit coupling, so its gap with that may be too wide."]}, "run_times": {"relaxation_and_ground_state": ["The learned potential PET-MAD, first guess at the structure, which DFT may not use (28 atoms): 10 s on 4 vCPUs (AMD EPYC).", "r²SCAN+rVV10 single point, 4 runs (28 atoms): from 34 s (12 k-points) to 2.1 min (12 k-points, spin-polarised) on 4 vCPUs, summing to 3.9 min.", "r²SCAN+rVV10 relaxation (28 atoms, 24 k-points, 5 steps): 87 s on 4 vCPUs (Intel Xeon 6975P-C).", "r²SCAN+rVV10 single point with band energies (28 atoms, 24 k-points, bands at 63 k-points): 4 s on one H100 GPU.", "r²SCAN+rVV10 single point with band energies (28 atoms, 24 k-points, bands at 4 k-points): 33 s on 4 vCPUs (Intel Xeon 6975P-C).", "r²SCAN+rVV10+SOC single point with band energies, 2 runs (28 atoms, 12 k-points, bands at 9 k-points): 50 to 75 s each on 16 vCPUs (Intel Xeon).", "Together these used 57 vCPU-minutes and 4 s of an H100."]}}